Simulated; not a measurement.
{"formula": "BaCa(SO4)2", "space_group": "P-3m1", "property": "large polarons", "method": {"name": "r²SCAN, by Fröhlich's model and Feynman's solution of it, from the band masses, the Born charges and the vibrations at Γ", "program": "dft", "known_error": "In our tests on six simple semiconductors and halides, the electrons' coupling lay within 20% of the value that follows from measurements in five (listed by Devreese, arXiv:cond-mat/0004497) and was half of it in CuCl (whose measured phonon we took from memory), and holes, edges of d or f bands and compounds of Pb, Bi or Po weren't tested."}, "notes": ["Masses are in electron masses, at the polar phonons' energy from each band edge, and α is the Fröhlich coupling. The model leaves out short-range forces, which can trap a carrier whatever its α.", "The remaining notes are on the crystal's structure and ground state.", "The gap in r²SCAN is typically 20 to 30% too narrow, by our tests."], "caution": "Some of these results are doubtful; see the notes after them.", "values": {"electron_frohlich_coupling": null, "electron_polaron_binding_meV": null, "electron_polaron_mass_m_e": null, "hole_frohlich_coupling": null, "hole_polaron_binding_meV": null, "hole_polaron_mass_m_e": null, "mean_longitudinal_polar_phonon_meV": null}, "structure": {"cell": {"a": 5.333, "c": 7.754}, "sites": [["Ba", "1a", 0, 0, 0], ["Ca", "1b", 0, 0, 0.5], ["S", "2d", "1/3", "2/3", 0.2331], ["O", "2d", "1/3", "2/3", 0.0427], ["O", "6i", 0.1823, 0.8177, 0.2961]], "relaxed_in": "r²SCAN", "starting_structure": "a calculated one from the Alexandria database"}, "ground_state": {"method": "r²SCAN", "program": "dft", "energy_above_hull_meV_per_atom": 37, "magnetic_order": "none"}, "notes_on_the_results": {"notes": ["A vibration at Γ is imaginary, at 42i cm⁻¹, so the crystal would distort. That vibration's kinetic energy is 100% O.", "ε∞ is 2.41. What follows is for the undistorted crystal, and leaves out any vibration that stays imaginary with the long wave's own field. By the others, 1/ε∞ − 1/ε₀, as a mean over directions, is 0.280. The longitudinal polar modes that screen most lie between 9 and 150 meV. One mean stands for them only roughly. Of all this, only ε∞ counts as a value.", "Electrons, at Γ: the conductivity mass is 0.68, and α uses ⟨√m⟩² = 0.68. Summed over the polar modes, α is 4.67, and with a mean phonon of 40 meV the length √(ħ/2mω) is 11.8 Å. The polaron is bound by 202 meV, and its mass is 2.2. None of these numbers for the electrons counts as a value, since the crystal would distort.", "Holes, at Γ: the conductivity mass is 2.7, and α uses ⟨√m⟩² = 3.4. Summed over the polar modes, α is 10.06, and with a mean phonon of 41 meV the length √(ħ/2mω) is 5.2 Å. The polaron is bound by 561 meV, and its mass is 1400. With the band's anisotropy, the coupling is taken to add to the polaron's mass as α = 13.52 would in a round band. By direction and band, the masses run from about 1.9 to 18 or more, so one mass stands for them only roughly. The polaron's binding and mass are unsure, since so strongly coupled a carrier may well trap itself and hop, which a large polaron's model doesn't describe. None of these numbers for the holes counts as a value, since the crystal would distort."]}, "run_times": {"this_property": ["r²SCAN DFPT Γ-point phonons, permittivity and Born charges with their ground state (12 atoms, 75 k-points, further k-points of its own for the field's response): 28 s on 16 vCPUs (Intel Xeon).", "r²SCAN single point with band energies, 2 runs (12 atoms, 75 k-points): 12 s (bands at 11 k-points) and 15 s (bands at 56 k-points) on 4 vCPUs (Intel Xeon).", "Together these used 9.3 vCPU-minutes."]}}